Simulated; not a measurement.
{"subject": "A step of wet etching: the Si–Si bond of SiH₂(OH)–SiH₂SiH₃, attacked in water by water, with 3 further water molecules", "context": "The cluster is a free molecule that stands for one site of silicon, with no lattice to hold it. The etchant is met in rinses and every aqueous bath. Clusters and etchants are crossed systematically, so this needn't be a workable etch, and one step's rate isn't a film's etch rate.", "cluster_smiles": "O[SiH2:1][SiH2:2][SiH3]", "etchant_smiles": "[OH2:3]", "numbered_atoms": "1 is the centre, 2 leaves it, and 3 or an atom like it attacks. Protons on N, O, S and halogens are free to move, so the names are of the starting forms.", "total_charge": 0, "method": {"search": "A learned potential (OrbMol-v2), with a correction for the solvent that we fitted to DFT, searched at random for the complexes, intermediates and saddles, with protons passing directly or by way of the other molecules. It kept only paths on which the named etchant breaks the named bond, though a water may bind the centre too, and which leave the cluster's other bonds whole. So an attack by another of the molecules, on another bond or on a capping group may be faster. Most of that search ran on a quicker network that we taught to copy the potential, which then refined the lowest. All structures are closed shells, so no path by way of radicals, or of the solid's own electrons and holes, was searched.", "structures_and_vibrations": "B3LYP-D4 in PySCF, in a C-PCM continuum of water with SMD's radii (but at least 2 Å for metals), then converged the lowest candidates, followed each saddle downhill to both its ends by relaxations in short steps, and gave the vibrations, by differences of its forces. Its basis is def2-SVP on H to F, and def2-TZVP on heavier atoms without the main groups' f functions, with diffuse functions on N, chalcogens and halogens. Every structure, vibration and energy here is from DFT or beyond. ", "energies": "Final energies are single points by PySCF, in the def2-TZVPD basis with density fitting, in SMD's continuum of water at 25 °C, with SMD18's radii for Br and I and at least 2 Å for each metal. Elements past Kr have def2's scalar-relativistic core potentials, and there is no other relativity, no spin–orbit coupling and no counterpoise correction. The second continuum is C-PCM, with 1.2 times the van der Waals radii (1.32 Å for H, and at least 2.4 Å for metals) and no surface tensions. The values in a vacuum are on the same structures. There most ions with two or more negative charges don't bind their last electrons, which only the basis holds in. CCSD(T) is a composite estimate of its basis limit in a vacuum, with ωB97M-V's solvation energy added: Hartree–Fock in quadruple zeta, MP2's correlation extrapolated from triple and quadruple zeta (both by PySCF), and Psi4's DLPNO-CCSD(T) less its local MP2 in triple zeta, with its normal cut-offs, but for a tight one on pairs and looser ones on triples. The bases are jun-cc-pV(n+d)Z for H, B to F and Al to Cl, cc-pwCVnZ for the d block, and aug-cc-pwCVnZ less its highest diffuse shell for the heavier p block, with core potentials from Cu on. The d block's outer cores and the heavier p block's d shells are correlated, and other cores are frozen. On 14 small reactions of ours, the local approximation was 0.014 eV (0.6% of their mean size) from canonical CCSD(T) on average, and at most 0.04 eV (3%), and bound every complex a little too weakly.", "charges_and_bond_orders": "Charges, Wiberg's bond orders (both in intrinsic atomic orbitals) and frontier levels are ωB97M-V's in SMD. Atoms are numbered by their lines in that point's own structure, and angles are in degrees.", "free_energies": "A free energy adds to each method's energy the zero-point and thermal terms of a rigid rotor and harmonic oscillator, with Grimme's free-rotor entropy for soft modes, at 1 mol/L. Each state is the lowest arrangement that was found for it, with no symmetry number or entropy of conformers, so values are for one bond. Changes of conformer and of hydrogen bonds, the moves of protons away from an intermediate's centre or within the reactants' and products' complexes, and a metal's uptake of water are all taken to be fast.", "barriers_and_rates": "The barrier is the largest rise in free energy along the path, from the separate reactants, their complex, or any intermediate that is reached before that rise's top. B3LYP-D4, with estimated thermal terms, judges which minima off the path are so reached. But where such a minimum seemed deep enough to raise the barrier, and its way in lay within about 30 kJ/mol of that top, ωB97M-V at 25 °C settles it for all methods. Every method's barrier is along the path that is lowest by ωB97M-V, which needn't be its own lowest. Rates are Eyring's, with no tunnelling or recrossing. The continuum is that of pure water at 25 °C at every temperature, which is a rough stand-in for a hot or concentrated bath, and its own entropy is counted in the energy. Bringing molecules together costs a gas's entropy here, so a barrier from the separate reactants probably grows too fast with temperature, by roughly 15 kJ/mol in 100 K, and these rates give no reliable activation energy."}, "known_errors": "These calculations missed their check against measurements, in every method. On 31 measured rates of molecules in water, ωB97M-V's barriers are 13 kJ/mol (17%) off on average, which is over a hundredfold in rate. It orders 49 of 53 clearly different pairs of molecules' rates rightly, but its differences are about as far off as the measured ones are large. Against 19 etch rates of Si, Ge and their compounds, each taken as one site's barrier, it's 27 kJ/mol (30%) off, and orders only 16 of 21 clear pairs rightly, so it doesn't predict selectivities. Its 22 activation energies are 30 kJ/mol (51%) too low on average. No molecule tested an oxidation, fluoride's attack on Si, or any bond of Si or Ge but Si–O, and nothing tested HfO₂, ZrO₂, a low-k film or any III–V compound but AlN. For Si–Si and Si–H bonds, ωB97M-V's barriers are 4 kJ/mol (5%) off on average against five etch rates of silicon, in baths with no oxidant. In our own tests, three new searches in place of the one, with an earlier and less thorough way of following them up, moved 102 barriers by 4 kJ/mol (6%) on average, 13 of them by over 10, and by at most 26. Converging and vibrating the structures again in a triple-zeta basis on every atom moved 21 smaller cases' barriers by 1.2 kJ/mol (1.4%) on average, and by at most 4. The forces leave out the grid's response. Adding it, on a finer grid, moved 34 structures' free energies by 0.3 kJ/mol on average (0.4% of a typical barrier), and by at most 3.", "separate_reactants": {"about": "The zero of every level is the cluster alone at 1 mol/L, and the etchant together with its waters at 13.8 mol/L, which is pure water's 55.3 shared among such clusters, each in the continuum.", "cluster": {"centre": "Si2", "centre's_charge": 0.89, "centre's_neighbours": [{"atoms": "Si2–Si3", "group": "SiH₂(Si), which leaves", "length_ang": 2.351, "bond_order": 0.96, "charge": 0.15}, {"atoms": "Si2–O1", "group": "OH", "length_ang": 1.669, "bond_order": 0.74, "charge": -0.91, "hydrogen_bonds_accepted": 0, "angle_from_the_leaving_atom": 111}, {"atoms": "Si2–H6", "group": "H", "length_ang": 1.483, "bond_order": 0.93, "charge": -0.15, "angle_from_the_leaving_atom": 112}, {"atoms": "Si2–H7", "group": "H", "length_ang": 1.489, "bond_order": 0.9, "charge": -0.18, "angle_from_the_leaving_atom": 109}], "highest_filled_eV": -9.56, "lowest_empty_eV": 0.748}, "etchant_with_its_waters": {"molecules": "4 H₂O", "highest_filled_eV": -11.552}}, "mechanism": "direct: no adduct of the new group was found to lie on the path", "lowest_path_found": [{"point": "the reactants' complex", "molecules": "Si₃H₈O + 4 H₂O", "free_energy_at_25_C_kJ_per_mol": {"ωB97M-V": 15.3, "PBE0-D3(BJ)": 10.1, "r²SCAN-D4": 10.9, "LC-ωPBE-D3(BJ)": 14.1, "CCSD(T)": 17.4, "ωB97M-V in C-PCM": 16.1}, "energy_without_thermal_terms_by_ωB97M-V_kJ_per_mol": -31.4, "centre": "Si2", "centre's_charge": 0.87, "centre's_neighbours": [{"atoms": "Si2–Si3", "group": "SiH₂(Si), which leaves", "length_ang": 2.352, "bond_order": 0.96, "charge": 0.14}, {"atoms": "Si2–O1", "group": "OH", "length_ang": 1.664, "bond_order": 0.75, "charge": -0.9, "hydrogen_bonds_accepted": 1, "angle_from_the_leaving_atom": 111}, {"atoms": "Si2–H10", "group": "H", "length_ang": 1.484, "bond_order": 0.93, "charge": -0.15, "angle_from_the_leaving_atom": 110}, {"atoms": "Si2–H11", "group": "H", "length_ang": 1.49, "bond_order": 0.91, "charge": -0.17, "angle_from_the_leaving_atom": 110}]}, {"point": "saddle 1", "what": "Between the two ends of its descents, Si2–O5 forms, Si2–Si3 breaks and H17 moves from O5 to O6.", "unstable_mode_per_cm": "92i", "that_mode_mostly_changes": ["Si2–Si3"], "free_energy_at_25_C_kJ_per_mol": {"ωB97M-V": 91.0, "PBE0-D3(BJ)": 91.4, "r²SCAN-D4": 89.2, "LC-ωPBE-D3(BJ)": 109.4, "CCSD(T)": 105.9, "ωB97M-V in C-PCM": 102.3}, "energy_without_thermal_terms_by_ωB97M-V_kJ_per_mol": 43.5, "centre": "Si2", "centre's_charge": 1.27, "centre's_neighbours": [{"atoms": "Si2–Si3", "group": "SiH₂(Si), which leaves", "length_ang": 3.087, "bond_order": 0.28, "charge": -0.3}, {"atoms": "Si2–O1", "group": "OH", "length_ang": 1.676, "bond_order": 0.69, "charge": -0.88, "hydrogen_bonds_accepted": 1, "angle_from_the_leaving_atom": 84}, {"atoms": "Si2–O5", "group": "OH", "length_ang": 1.706, "bond_order": 0.64, "charge": -0.87, "hydrogen_bonds_accepted": 1, "angle_from_the_leaving_atom": 166}, {"atoms": "Si2–H10", "group": "H", "length_ang": 1.473, "bond_order": 0.88, "charge": -0.19, "angle_from_the_leaving_atom": 86}, {"atoms": "Si2–H11", "group": "H", "length_ang": 1.472, "bond_order": 0.86, "charge": -0.19, "angle_from_the_leaving_atom": 68}], "other_imaginary_modes_counted_as_real_per_cm": ["7i"]}, {"point": "intermediate 1", "what": "an intermediate with the bond broken and a new group on the centre", "molecules": "SiH₄O₂ + Si₂H₅⁻ + H₃O⁺ + 2 H₂O", "free_energy_at_25_C_kJ_per_mol": {"ωB97M-V": 68.0, "PBE0-D3(BJ)": 66.2, "r²SCAN-D4": 58.1, "LC-ωPBE-D3(BJ)": 83.0, "CCSD(T)": 80.1, "ωB97M-V in C-PCM": 79.5}, "energy_without_thermal_terms_by_ωB97M-V_kJ_per_mol": 20.6, "centre": "Si2", "centre's_charge": 1.38, "centre's_neighbours": [{"atoms": "Si2–Si3", "group": "SiH₂(Si), which leaves", "length_ang": 4.253, "bond_order": 0, "charge": -0.3}, {"atoms": "Si2–O1", "group": "OH", "length_ang": 1.643, "bond_order": 0.78, "charge": -0.93, "hydrogen_bonds_accepted": 0, "angle_from_the_leaving_atom": 110}, {"atoms": "Si2–O5", "group": "OH", "length_ang": 1.66, "bond_order": 0.73, "charge": -0.89, "hydrogen_bonds_accepted": 1, "angle_from_the_leaving_atom": 49}, {"atoms": "Si2–H10", "group": "H", "length_ang": 1.474, "bond_order": 0.9, "charge": -0.19, "angle_from_the_leaving_atom": 142}, {"atoms": "Si2–H11", "group": "H", "length_ang": 1.481, "bond_order": 0.87, "charge": -0.21, "angle_from_the_leaving_atom": 63}]}, {"point": "saddle 2", "what": "Between the two ends of its descents, H9 moves from O1 to Si3 and H23 moves from O8 to O1.", "unstable_mode_per_cm": "860i", "that_mode_mostly_changes": ["O1–H9", "Si3–H9"], "free_energy_at_25_C_kJ_per_mol": {"ωB97M-V": 73.2, "PBE0-D3(BJ)": 67.1, "r²SCAN-D4": 56.0, "LC-ωPBE-D3(BJ)": 86.3, "CCSD(T)": 85.9, "ωB97M-V in C-PCM": 82.5}, "energy_without_thermal_terms_by_ωB97M-V_kJ_per_mol": 35.1, "centre": "Si2", "centre's_charge": 1.38, "centre's_neighbours": [{"atoms": "Si2–Si3", "group": "SiH₂(Si), which leaves", "length_ang": 4.0, "bond_order": 0, "charge": -0.16}, {"atoms": "Si2–O1", "group": "OH", "length_ang": 1.633, "bond_order": 0.81, "charge": -0.93, "hydrogen_bonds_accepted": 1, "angle_from_the_leaving_atom": 45}, {"atoms": "Si2–O5", "group": "OH", "length_ang": 1.671, "bond_order": 0.69, "charge": -0.9, "hydrogen_bonds_accepted": 1, "angle_from_the_leaving_atom": 92}, {"atoms": "Si2–H10", "group": "H", "length_ang": 1.483, "bond_order": 0.87, "charge": -0.21, "angle_from_the_leaving_atom": 77}, {"atoms": "Si2–H11", "group": "H", "length_ang": 1.481, "bond_order": 0.88, "charge": -0.2, "angle_from_the_leaving_atom": 153}], "other_changing_bonds": [{"atoms": "O1–H9", "length_ang": 1.175, "bond_order": 0.45}, {"atoms": "O1–H23", "length_ang": 1.52, "bond_order": 0.19}, {"atoms": "Si3–H9", "length_ang": 1.902, "bond_order": 0.45}, {"atoms": "O8–H23", "length_ang": 1.034, "bond_order": 0.64}], "other_imaginary_modes_counted_as_real_per_cm": ["42i"]}, {"point": "the products' complex", "molecules": "SiH₄O₂ + Si₂H₆ + 3 H₂O", "free_energy_at_25_C_kJ_per_mol": {"ωB97M-V": -86.8, "PBE0-D3(BJ)": -65.4, "r²SCAN-D4": -79.0, "LC-ωPBE-D3(BJ)": -74.0, "CCSD(T)": -80.7, "ωB97M-V in C-PCM": -86.1}, "energy_without_thermal_terms_by_ωB97M-V_kJ_per_mol": -125.9, "centre": "Si2", "centre's_charge": 1.37, "centre's_neighbours": [{"atoms": "Si2–Si3", "group": "SiH₃(Si), which leaves", "length_ang": 4.345, "bond_order": 0, "charge": 0.39}, {"atoms": "Si2–O1", "group": "OH", "length_ang": 1.642, "bond_order": 0.78, "charge": -0.94, "hydrogen_bonds_accepted": 0}, {"atoms": "Si2–O6", "group": "OH", "length_ang": 1.642, "bond_order": 0.78, "charge": -0.94, "hydrogen_bonds_accepted": 0}, {"atoms": "Si2–H10", "group": "H", "length_ang": 1.477, "bond_order": 0.89, "charge": -0.2}, {"atoms": "Si2–H11", "group": "H", "length_ang": 1.487, "bond_order": 0.86, "charge": -0.22}]}], "barrier": {"at_25_C_kJ_per_mol": {"ωB97M-V": 91.0, "PBE0-D3(BJ)": 91.4, "r²SCAN-D4": 89.2, "LC-ωPBE-D3(BJ)": 109.4, "CCSD(T)": 105.9, "ωB97M-V in C-PCM": 102.3}, "range_over_the_methods_kJ_per_mol": 20.2, "that_range_as_percent_of_ωB97M-V's_barrier": 22, "by_ωB97M-V_it_runs": "from the separate reactants to saddle 1", "its_parts_by_ωB97M-V_kJ_per_mol": {"energy_in_a_vacuum": 96.0, "the_continuum": -52.4, "zero_point_energy": 5.0, "thermal_enthalpy": -1.9, "minus_T_times_entropy": 44.3}, "the_same_rise_by_the_structures'_B3LYP-D4_kJ_per_mol": 106.9}, "rates": [{"celsius": 25, "barrier_by_ωB97M-V_kJ_per_mol": 91.0, "log10_of_the_rate_per_second_in_pure_water": {"ωB97M-V": -3.1, "PBE0-D3(BJ)": -3.2, "r²SCAN-D4": -2.8, "LC-ωPBE-D3(BJ)": -6.4, "CCSD(T)": -5.8, "ωB97M-V in C-PCM": -5.1}}, {"celsius": 80, "barrier_by_ωB97M-V_kJ_per_mol": 99.8, "log10_of_the_rate_per_second_in_pure_water": {"ωB97M-V": -1.9, "PBE0-D3(BJ)": -2.0, "r²SCAN-D4": -1.6, "LC-ωPBE-D3(BJ)": -4.6, "CCSD(T)": -4.1, "ωB97M-V in C-PCM": -3.6}}, {"celsius": 160, "barrier_by_ωB97M-V_kJ_per_mol": 112.8, "log10_of_the_rate_per_second_in_pure_water": {"ωB97M-V": -0.6, "PBE0-D3(BJ)": -0.7, "r²SCAN-D4": -0.4, "LC-ωPBE-D3(BJ)": -2.9, "CCSD(T)": -2.4, "ωB97M-V in C-PCM": -2.0}}], "another_path": {"mechanism": "associative: the centre takes a new group, and the bond breaks afterwards", "points": ["the reactants' complex", {"point": "saddle 3", "what": "Between the two ends of its descents, Si2–O8 forms, H18 moves from O8 to O7 and H22 moves from O7 to O6.", "unstable_mode_per_cm": "699i", "that_mode_mostly_changes": ["O6–H22", "O7–H22"], "free_energy_at_25_C_kJ_per_mol": {"ωB97M-V": 89.8, "PBE0-D3(BJ)": 79.1, "r²SCAN-D4": 72.3, "LC-ωPBE-D3(BJ)": 87.4, "CCSD(T)": 102.2, "ωB97M-V in C-PCM": 96.4}, "energy_without_thermal_terms_by_ωB97M-V_kJ_per_mol": 42.3, "note": "By ωB97M-V, with the thermal terms, it lies under a neighbouring minimum, and so is no barrier from that side.", "centre": "Si2", "centre's_charge": 0.95, "centre's_neighbours": [{"atoms": "Si2–Si3", "group": "SiH₂(Si), which leaves", "length_ang": 2.365, "bond_order": 0.9, "charge": 0.11}, {"atoms": "Si2–O1", "group": "OH", "length_ang": 1.731, "bond_order": 0.63, "charge": -0.87, "hydrogen_bonds_accepted": 1, "angle_from_the_leaving_atom": 120}, {"atoms": "Si2–O8", "group": "OH", "length_ang": 1.853, "bond_order": 0.42, "charge": -0.88, "hydrogen_bonds_accepted": 1, "angle_from_the_leaving_atom": 93}, {"atoms": "Si2–H10", "group": "H", "length_ang": 1.56, "bond_order": 0.77, "charge": -0.29, "angle_from_the_leaving_atom": 90}, {"atoms": "Si2–H11", "group": "H", "length_ang": 1.502, "bond_order": 0.87, "charge": -0.21, "angle_from_the_leaving_atom": 117}], "other_changing_bonds": [{"atoms": "O6–H22", "length_ang": 1.222, "bond_order": 0.41}, {"atoms": "O7–H18", "length_ang": 1.06, "bond_order": 0.6}, {"atoms": "O7–H22", "length_ang": 1.197, "bond_order": 0.43}, {"atoms": "O8–H18", "length_ang": 1.444, "bond_order": 0.24}]}, {"point": "intermediate 2", "what": "an adduct", "molecules": "Si₃H₉O₂⁻ + H₃O⁺ + 2 H₂O", "free_energy_at_25_C_kJ_per_mol": {"ωB97M-V": 93.0, "PBE0-D3(BJ)": 85.9, "r²SCAN-D4": 77.4, "LC-ωPBE-D3(BJ)": 94.7, "CCSD(T)": 103.4, "ωB97M-V in C-PCM": 98.5}, "energy_without_thermal_terms_by_ωB97M-V_kJ_per_mol": 34.6, "centre": "Si2", "centre's_charge": 0.94, "centre's_neighbours": [{"atoms": "Si2–Si3", "group": "SiH₂(Si), which leaves", "length_ang": 2.364, "bond_order": 0.91, "charge": 0.11}, {"atoms": "Si2–O1", "group": "OH", "length_ang": 1.742, "bond_order": 0.6, "charge": -0.83, "hydrogen_bonds_accepted": 1, "angle_from_the_leaving_atom": 120}, {"atoms": "Si2–O6", "group": "OH", "length_ang": 1.841, "bond_order": 0.43, "charge": -0.87, "hydrogen_bonds_accepted": 2, "angle_from_the_leaving_atom": 93}, {"atoms": "Si2–H10", "group": "H", "length_ang": 1.559, "bond_order": 0.77, "charge": -0.29, "angle_from_the_leaving_atom": 89}, {"atoms": "Si2–H11", "group": "H", "length_ang": 1.501, "bond_order": 0.87, "charge": -0.21, "angle_from_the_leaving_atom": 118}], "imaginary_modes_counted_as_real_per_cm": ["2i"]}, {"point": "saddle 4", "what": "Between the two ends of its descents, Si2–Si3 breaks.", "unstable_mode_per_cm": "104i", "that_mode_mostly_changes": ["Si2–Si3"], "free_energy_at_25_C_kJ_per_mol": {"ωB97M-V": 96.6, "PBE0-D3(BJ)": 92.7, "r²SCAN-D4": 90.0, "LC-ωPBE-D3(BJ)": 111.1, "CCSD(T)": 113.4, "ωB97M-V in C-PCM": 108.2}, "energy_without_thermal_terms_by_ωB97M-V_kJ_per_mol": 46.7, "centre": "Si2", "centre's_charge": 1.24, "centre's_neighbours": [{"atoms": "Si2–Si3", "group": "SiH₂(Si), which leaves", "length_ang": 2.954, "bond_order": 0.37, "charge": -0.25}, {"atoms": "Si2–O1", "group": "OH", "length_ang": 1.686, "bond_order": 0.68, "charge": -0.88, "hydrogen_bonds_accepted": 1, "angle_from_the_leaving_atom": 86}, {"atoms": "Si2–O7", "group": "OH", "length_ang": 1.709, "bond_order": 0.63, "charge": -0.89, "hydrogen_bonds_accepted": 1, "angle_from_the_leaving_atom": 166}, {"atoms": "Si2–H10", "group": "H", "length_ang": 1.476, "bond_order": 0.87, "charge": -0.2, "angle_from_the_leaving_atom": 87}, {"atoms": "Si2–H11", "group": "H", "length_ang": 1.476, "bond_order": 0.85, "charge": -0.2, "angle_from_the_leaving_atom": 71}]}, "intermediate 1", "saddle 2", "the products' complex"], "barrier_at_25_C_kJ_per_mol": {"ωB97M-V": 96.6, "PBE0-D3(BJ)": 92.7, "r²SCAN-D4": 90.0, "LC-ωPBE-D3(BJ)": 111.1, "CCSD(T)": 113.4, "ωB97M-V in C-PCM": 108.2}}, "net_reaction": {"about": "That bond's reaction with the neutral reagent, between separate molecules in the continuum with no explicit water, each at 1 mol/L but for water, which is pure. Against eight measured equilibria, ωB97M-V's net reactions are 28 kJ/mol (109%) too favourable for the four in which HF replaces a borate's OH, and 6 (47%) off on average for the rest.", "smiles": "O + O[SiH2][SiH2][SiH3] >> O[SiH2]O + [SiH3][SiH3]", "free_energy_at_25_C_kJ_per_mol": {"ωB97M-V": -115.2, "PBE0-D3(BJ)": -93.4, "r²SCAN-D4": -107.4, "LC-ωPBE-D3(BJ)": -100.3, "CCSD(T)": -110.0, "ωB97M-V in C-PCM": -119.5}, "energy_without_thermal_terms_by_ωB97M-V_kJ_per_mol": -98.8}, "other_saddles_or_held_points": {"about": "These are the structures' own B3LYP-D4 energies, with no thermal terms, above the reactants' complex. None is on the paths above.", "list": [{"between": ["the reactants' complex", "an adduct"], "is_a_saddle": true, "energy_kJ_per_mol": 89.5, "changing_bonds_ang": ["O–H 1.53", "O–H 1.53", "O–H 1.03", "O–H 1.22", "O–H 1.03", "O–H 1.20"]}, {"between": ["intermediate 1", "an adduct"], "is_a_saddle": true, "energy_kJ_per_mol": 109.3, "changing_bonds_ang": ["Si–Si 3.16", "O–H 1.49", "O–H 1.04"]}]}, "starts_in_the_search": 8414, "series": ["SiH₂(OH) bound to a larger piece of Si or SiGe, in which what changes is the group that leaves", "SiH₂(OH)–SiH₂SiH₃ with each etchant"], "structures_ang": {"the separate cluster": ["O -0.859 -1.556 -1.752", "Si -1.273 -1.316 -0.153", "Si 0.473 -0.283 1.036", "Si 1.061 1.743 0.005", "H -0.569 -0.792 -2.273", "H -1.575 -2.674 0.361", "H -2.504 -0.485 -0.049", "H 0.031 -0.023 2.435", "H 1.660 -1.181 1.081", "H -0.101 2.670 0.006", "H 1.463 1.496 -1.406", "H 2.194 2.401 0.709"], "the reactants' complex": ["O -0.047 -1.968 0.642", "Si -0.573 -1.341 2.091", "Si -1.179 0.922 1.876", "Si 0.664 2.249 1.278", "O 2.316 -1.060 -0.430", "O -1.120 0.708 -2.351", "O 1.575 0.408 -2.615", "O -1.708 -1.763 -1.407", "H -0.688 -1.922 -0.129", "H 0.564 -1.482 3.034", "H -1.719 -2.136 2.614", "H -1.721 1.405 3.178", "H -2.252 1.065 0.852", "H 1.777 2.031 2.240", "H 1.142 1.902 -0.084", "H 0.307 3.693 1.296", "H 2.854 -1.831 -0.660", "H 1.489 -1.430 -0.036", "H -0.131 0.665 -2.428", "H -1.295 1.385 -1.681", "H 2.058 1.246 -2.566", "H 1.882 -0.112 -1.829", "H -1.559 -0.843 -1.752", "H -2.637 -1.787 -1.131"], "saddle 1": ["O 0.664 0.562 -1.625", "Si 1.467 -0.699 -0.868", "Si -0.951 -2.364 -1.823", "Si -2.609 -1.555 -0.347", "O 2.608 0.202 0.025", "O 1.441 1.845 1.672", "O 0.114 2.877 -0.243", "O -0.254 0.316 2.861", "H -0.068 0.233 -2.175", "H 2.272 -1.546 -1.764", "H 0.784 -1.360 0.256", "H -1.873 -2.920 -2.900", "H -0.638 -3.664 -1.097", "H -1.992 -0.994 0.902", "H -3.357 -0.396 -0.934", "H -3.685 -2.464 0.170", "H 1.995 1.205 1.105", "H 3.307 0.658 -0.472", "H 0.763 1.262 2.177", "H 0.526 3.647 -0.667", "H 0.271 2.117 -0.856", "H 0.899 2.378 0.972", "H -0.878 0.789 3.435", "H -0.810 -0.129 2.196"], "intermediate 1": ["O 0.742 1.267 -2.346", "Si 1.598 0.138 -1.514", "Si -0.849 -1.691 1.445", "Si 1.137 -2.959 1.622", "O 1.531 0.373 0.128", "O -1.674 1.309 0.653", "O -1.994 1.279 -1.962", "O 0.422 2.737 1.054", "H -0.241 1.270 -2.272", "H 3.005 0.328 -1.913", "H 1.090 -1.221 -1.807", "H -1.419 -1.970 2.820", "H -1.669 -2.660 0.618", "H 2.117 -2.324 2.557", "H 0.994 -4.369 2.105", "H 1.853 -3.065 0.314", "H 0.793 -0.099 0.592", "H -0.882 1.947 0.816", "H -1.324 0.339 0.898", "H -1.848 1.303 -0.342", "H -2.473 2.041 -2.331", "H -2.462 0.495 -2.294", "H 0.510 3.486 0.443", "H 1.040 2.048 0.717"], "saddle 2": ["O -0.345 1.053 -1.566", "Si 0.458 2.428 -1.206", "Si 1.308 -1.477 -1.026", "Si 2.126 -1.300 1.177", "O 0.488 2.557 0.459", "O -2.202 -2.372 -0.299", "O -1.217 1.049 2.009", "O -2.296 0.214 -0.160", "H 0.306 0.079 -1.464", "H 1.852 2.366 -1.707", "H -0.249 3.599 -1.775", "H 0.523 -2.774 -0.908", "H 2.521 -1.967 -1.779", "H 3.041 -0.127 1.327", "H 1.006 -1.053 2.139", "H 2.879 -2.464 1.742", "H 0.911 3.330 0.867", "H -0.702 0.340 2.428", "H -2.777 -2.732 -0.994", "H -1.296 -2.614 -0.570", "H -0.546 1.618 1.558", "H -1.947 0.478 0.770", "H -1.564 0.572 -0.798", "H -2.278 -0.805 -0.224"], "the products' complex": ["O 2.017 -0.584 0.284", "Si 1.994 -0.326 -1.338", "Si -1.783 -1.483 0.474", "Si -0.296 -3.299 0.442", "O -1.100 1.782 -1.746", "O 0.497 -0.357 -2.014", "O 1.257 1.393 1.935", "O -0.998 2.640 0.892", "H 1.737 0.157 0.888", "H 2.743 -1.446 -1.941", "H 2.630 0.986 -1.631", "H -1.106 -0.217 0.837", "H -2.840 -1.748 1.489", "H 0.536 -3.318 1.674", "H -1.077 -4.566 0.398", "H 0.598 -3.273 -0.742", "H -1.070 2.129 -0.823", "H -0.822 2.523 -2.305", "H -2.446 -1.321 -0.845", "H -0.087 0.443 -1.915", "H 1.940 2.072 2.045", "H 0.471 1.874 1.582", "H -1.790 2.333 1.363", "H -1.005 3.605 0.995"], "saddle 3": ["O 1.904 0.638 -0.063", "Si 1.127 1.344 -1.439", "Si -1.228 1.552 -1.504", "Si -2.100 0.755 0.528", "O -0.187 -1.222 3.294", "O 1.323 -1.637 1.110", "O 0.121 -2.331 -0.856", "O 1.083 -0.388 -2.097", "H 2.104 1.319 0.596", "H 1.244 2.744 -0.762", "H 1.882 1.781 -2.662", "H -1.950 0.797 -2.575", "H -1.662 2.978 -1.628", "H -2.046 -0.733 0.570", "H -3.518 1.150 0.761", "H -1.309 1.253 1.690", "H -0.553 -0.322 3.302", "H 0.462 -1.515 -1.440", "H 0.756 -1.468 1.913", "H 1.588 -0.738 0.739", "H -0.838 -2.221 -0.746", "H 0.651 -2.066 0.184", "H 0.812 -0.390 -3.027", "H 0.335 -1.282 4.110"], "intermediate 2": ["O -1.421 -0.579 -0.669", "Si -1.340 -0.073 0.997", "Si -0.352 1.995 1.575", "Si 0.013 3.157 -0.435", "O 0.373 -3.444 -0.055", "O 0.267 -0.972 1.014", "O 2.122 -0.389 -0.840", "O 0.303 -1.777 -2.023", "H -2.212 -0.250 -1.118", "H -2.702 0.656 0.791", "H -1.868 -0.934 2.107", "H 0.954 1.974 2.303", "H -1.284 2.834 2.388", "H 0.471 4.561 -0.242", "H -1.235 3.204 -1.248", "H 1.047 2.469 -1.259", "H 0.348 -2.604 0.484", "H 1.222 -3.865 0.152", "H 1.508 -0.493 -0.059", "H 0.637 -0.960 1.909", "H 1.115 -1.216 -1.763", "H 2.114 0.557 -1.053", "H 0.393 -2.595 -1.422", "H -0.473 -1.257 -1.533"], "saddle 4": ["O 0.536 -0.993 -1.628", "Si 0.913 0.644 -1.491", "Si -1.984 1.119 -1.816", "Si -2.823 0.426 0.281", "O 2.741 0.382 1.748", "O 0.370 -2.458 0.652", "O 2.510 0.459 -0.909", "O 0.524 -0.611 2.337", "H -0.338 -1.118 -2.033", "H 1.086 1.345 -2.778", "H 0.422 1.434 -0.345", "H -2.106 2.622 -1.623", "H -3.225 0.877 -2.663", "H -4.111 0.987 0.806", "H -1.837 0.721 1.375", "H -3.008 -1.059 0.343", "H 1.448 -0.139 2.120", "H 2.869 1.289 2.066", "H 0.434 -1.985 -0.218", "H -0.499 -2.891 0.652", "H 2.733 0.439 0.750", "H 3.117 -0.104 -1.414", "H -0.194 0.021 2.138", "H 0.422 -1.408 1.652"]}, "run_times": ["search by a learned potential (OrbMol-v2) plus a model of solvation (24 atoms): 838 s on 32 vCPUs (AMD EPYC).", "convergence of saddles, with the descents to their ends, by B3LYP-D4 in C-PCM water, in PySCF, 6 runs (24 atoms): 434 to 988 s each on 8 vCPUs (AMD EPYC, Intel Xeon).", "relaxation of the lowest candidates by B3LYP-D4 in C-PCM water, in PySCF, 4 runs (24 atoms): 271 to 539 s each on 8 vCPUs (AMD EPYC, Intel Xeon).", "vibrations by B3LYP-D4 in C-PCM water, in PySCF, 8 runs (24 atoms): 391 to 630 s each on 16 vCPUs (AMD EPYC, Intel Xeon).", "def2-TZVPD single points in PySCF, in four functionals in SMD water, and in ωB97M-V also in C-PCM and a vacuum, 16 runs (3 to 24 atoms): 18 to 630 s each on 4 vCPUs (AMD EPYC, Intel Xeon).", "search by a learned potential (OrbMol-v2) plus a model of solvation, 2 runs (12 atoms): 85 to 287 s each on 16 vCPUs (AMD EPYC).", "relaxation of the lowest candidates by B3LYP-D4 in C-PCM water, in PySCF, 5 runs (3 to 12 atoms): 16 to 135 s each on 4 vCPUs (AMD EPYC).", "vibrations by B3LYP-D4 in C-PCM water, in PySCF, 5 runs (3 to 12 atoms): 7 to 235 s each on 4 vCPUs (AMD EPYC, Intel Xeon).", "search by a learned potential (OrbMol-v2) plus a model of solvation, 3 runs (3 to 8 atoms): 10 to 135 s each on 4 vCPUs (AMD EPYC)."]}